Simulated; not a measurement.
{"formula": "CaMg3Pd4", "space_group": "P4/mmm", "property": "relaxed structure and formation energy", "method": {"name": "r²SCAN", "program": "dft", "known_error": "On alloys and other crystals with few anions or none in our tests, it missed measured formation enthalpies by 0.05 eV per atom and volumes by 1.5% on average. Its competing phases and elements may have used any of our builds. Put on one zero, their energies agreed within 0.13 meV per atom in nine of ten, but about one magnetic run in fifty ended in another state."}, "notes": ["A learned potential took the relaxation's first steps, and DFT finished it. No distortion of lower symmetry was looked for, except any that an order of spins or orbitals brings, so the crystal may be unstable against one.", "The hull is built from a list of measured and predicted phases of these elements, in the same method. Most of those were relaxed by a learned potential and then loosely by DFT, which in a few left the potential's cell as it was.", "In our tests the cohesive energies of 22 transition metals missed by 0.4 eV per atom on average, and a compound carries its elements' errors in proportion.", "The states at the Fermi level are averaged over about 0.1 eV.", "A label such as Mg1 counts that element's sites, in the structure's order.", "The formation energy is relative to fcc Ca, hcp Mg and fcc Pd (ferromagnetic in r²SCAN, unlike the real metal; the moments lower that metal by about 10 meV per Pd atom).", "Our list of phases has no other structure of this formula, so none was compared."], "values": {"formation_energy_eV_per_atom": -0.662, "energy_above_hull_meV_per_atom": 44, "cohesive_energy_eV_per_atom": 3.61, "band_gap_eV": 0.0, "states_at_fermi_level_per_eV_per_atom": 0.33, "unenhanced_sommerfeld_coefficient_mJ_per_K2_per_mol_of_atoms": 0.78, "density_g_per_cm3": 6.54, "volume_Å3_per_atom": 17.11, "magnetic_order": "none", "dimensions_of_bonding": 3, "is_polar": false, "nearest_neighbours_Å": {"Mg–Pd": 2.74, "Ca–Pd": 2.89}, "neighbours": {"Ca": "8 Pd at 2.89 Å and 6 Mg (4 at 3.21 and 2 at 3.31 Å)", "Mg1": "8 Pd at 2.74 Å, 4 Mg at 3.21 Å and 2 Ca at 3.31 Å", "Mg2": "8 Pd at 2.89 Å, 4 Ca at 3.21 Å and 2 Mg at 3.31 Å", "Mg3": "8 Pd at 2.74 Å and 6 Mg (4 at 3.21 and 2 at 3.31 Å)", "Pd": "6 Mg (4 at 2.74 and 2 at 2.89 Å), 2 Ca at 2.89 Å and 5 Pd (1 at 3.06 and 4 at 3.21 Å)"}, "lowest_mixture_of_other_formulas": [{"formula": "MgPd", "space_group": "Pm-3m", "share_of_atoms": 0.625, "formation_energy_eV_per_atom": -0.717, "structure_is_from": "the Materials Project"}, {"formula": "Ca2MgPd3", "space_group": "R-3m", "share_of_atoms": 0.375, "formation_energy_eV_per_atom": -0.687, "structure_is_from": "Alexandria"}], "energy_above_that_mixture_meV_per_atom": 44}, "structure": {"cell": {"a": 4.546, "c": 6.621}, "sites": [["Ca", "1a", 0, 0, 0], ["Mg", "1b", 0, 0, 0.5], ["Mg", "1c", 0.5, 0.5, 0], ["Mg", "1d", 0.5, 0.5, 0.5], ["Pd", "4i", 0, 0.5, 0.269]], "relaxed_in": "r²SCAN", "before_relaxation": {"source": "a calculated one from the Alexandria database", "space_group": "P4/mmm", "cell": {"a": 4.606, "c": 6.614}, "sites": [["Ca", "1a", 0, 0, 0], ["Mg", "1b", 0, 0, 0.5], ["Mg", "1c", 0.5, 0.5, 0], ["Mg", "1d", 0.5, 0.5, 0.5], ["Pd", "4i", 0, 0.5, 0.269]]}}, "notes_on_the_results": {"notes": ["No lower state came from starting with parallel spins."]}, "run_times": {"relaxation_and_ground_state": ["The learned potential PET-MAD, first guess at the structure, which DFT may not use (8 atoms): 12 s on 4 vCPUs (AMD EPYC).", "r²SCAN single point, 5 runs (8 atoms): from 9 s (256 k-points, light settings) to 14 s (640 k-points) on 4 vCPUs (AMD EPYC), summing to 58 s.", "r²SCAN relaxation (8 atoms, 256 k-points, 8 steps): 23 s on 4 vCPUs (AMD EPYC).", "r²SCAN relaxation (8 atoms, 640 k-points, 5 steps): 9 s on 16 vCPUs (AMD EPYC).", "r²SCAN single point with band energies (8 atoms, 288 k-points, bands at 157 k-points): 16 s on 4 vCPUs (AMD EPYC).", "Together these used 9.7 vCPU-minutes."]}}